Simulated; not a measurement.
{"material": "ZrGa₂ on ZnTe(110)", "family": "metallic compounds on III–V and II–VI semiconductors", "design": {"semiconductor": "ZnTe", "face": "(110)", "contact": "ZrGa2"}, "name": "ZrGa₂ on ZnTe(110)", "semiconductor": "ZnTe", "semiconductor_face": "(110)", "contact": "ZrGa2", "contact_structure": "relaxed from COD 1522709", "contact_space_group": "Cmmm", "spin": "none, so any magnetic order is left out", "terminating_element": null, "segregated_element": null, "method": "Periodic cells of alternating semiconductor and contact, each with two interfaces and its own orientation of the contact, which takes the strain. The learned potential PET-MAD chose each cell's endings and arrangement. Our DFT code then relaxed all but the semiconductor's middle in r²SCAN (PAW, 480 eV). A barrier joins r²SCAN's Fermi level to the bulk's HSE06 band edges through the electrostatic potential in that middle, with spin–orbit coupling in the valence edge. It and the interface energy are means of the cell's two interfaces. The interface energy is against the bulk semiconductor and the strained contact, whose strain energy is the learned potential's, at the chemical potentials given, which are in the middle of any range that is left free, and against the pure element for any added atoms. That with no reservoir has each cell at the potentials that favour it least, of those that the two crystals allow. A relaxation has settled once its forces are under 0.12 eV/Å and the next step promises under 0.03 eV, or once they are under 0.35 eV/Å and two steps have gained under 0.03 eV.", "check_against_measurements": {"summary": "This method failed its comparison with measurements on such contacts. Against 47 published barriers of cleanly laid contacts on III–V crystals, nearly all pure metals and two on an antimony-covered face, it was 0.30 eV off (root mean square), and 0.19 eV too low on average. The difference between two contacts on one crystal was 0.22 eV off, which is worse than the 0.17 eV of predicting none, though the difference between two semiconductors under one metal did beat that. These compounds, the ordered alloys and interface energies are unchecked. So these values are this method's, and aren't known to be a real contact's.", "properties": {}}, "notes": ["every interface is clean and at 0 K; the search lets the outer 3 to 4 Å of each crystal mix, which for a reactive metal can take up most or all of the contact, as that may be only 11 Å thick", "the search is short and can miss the lowest arrangement, and the barriers have no image lowering or band bending", "the k-mesh is shifted to leave out the zone's centre, so states at a band's very edge aren't sampled; a negative barrier means that the Fermi level lies in the band, and its size is rough", "VASP supplied the band edges' small steps from the k-mesh to the true extrema, and the spin–orbit shift", "the comparison with measurements above has no II–VI crystal; in a separate one, electron barriers on ZnS, ZnTe and CdTe were nearly 0.4 eV too low"], "caution": "Some of these results are doubtful; see the notes after them.", "electron_barrier_eV": 1.0, "hole_barrier_eV": 0.96, "hse06_band_gap_eV": 1.96, "interface_energy_J_per_m2": 0.86, "interface_energy_with_no_reservoir_J_per_m2": 1.52, "values_are": "means over the cells", "cells_without_a_result": 0, "barrier_standard_error_eV": 0.1, "barrier_standard_error_is": "from the 0.14 eV by which such a contact's cells usually scatter", "chemical_potentials_against_the_elements_eV": {"Zn": -0.57, "Te": -0.57, "Zr": -0.93, "Ga": -0.46}, "cells": [{"contact_face": "(010)", "contact_strains_percent": [4.8, 2.3], "area_angstrom2": 105.8, "formula": "Ga58Te49Zn41Zr36", "electron_barrier_eV": 0.97, "hole_barrier_eV": 0.99, "interface_energy_J_per_m2": 0.76, "rough_electron_barriers_at_the_semiconductors_upper_and_lower_faces_from_the_field_in_its_middle_eV": [0.9, 1.05], "k_mesh": [4, 2, 1], "largest_force_eV_per_angstrom": 0.069, "relaxation_settled": true, "thickest_mixed_layer_angstrom": 0.3, "contact_atoms": 94, "contact_atoms_over_3.6_angstrom_from_the_semiconductors": 68, "structure_from_the_learned_potential": {"lattice_angstrom": [[8.647, 0.0, 0.0], [0.0, 12.229, 0.0], [2.173, -3.822, 41.38]], "species": ["Zr", "Zr", "Zr", "Zr", "Zr", "Zr", "Ga", "Ga", "Ga", "Ga", "Ga", "Ga", "Ga", "Ga", "Ga", "Ga", "Te", "Zr", "Zr", "Zr", "Zr", "Zr", "Zr", "Te", "Te", "Te", "Te", "Te", "Te", "Te", "Te", "Zn", "Zn", "Zn", "Zn", "Zn", "Zn", "Zn", "Zn", "Te", "Te", "Te", "Te", "Te", "Te", "Te", "Te", "Zn", "Zn", "Zn", "Zn", "Te", "Te", "Te", "Te", "Zn", "Zn", "Zn", "Zn", "Te", "Te", "Te", "Te", "Zn", "Zn", "Zn", "Zn", "Te", "Te", "Te", "Te", "Zn", "Zn", "Zn", "Zn", "Te", "Te", "Te", "Te", "Zn", "Zn", "Zn", "Zn", "Te", "Te", "Te", "Te", "Zn", "Zn", "Zn", "Zn", "Te", "Te", "Te", "Te", "Zn", "Zn", "Zn", "Zn", "Zn", "Zn", "Zn", "Zn", "Te", "Te", "Te", "Te", "Te", "Te", "Te", "Te", "Zn", "Zr", "Zr", "Zr", "Zr", "Zr", "Zr", "Ga", "Ga", "Ga", "Ga", "Ga", "Ga", "Ga", "Ga", "Zr", "Zr", "Ga", "Ga", "Ga", "Ga", "Zr", "Zr", "Zr", "Zr", "Ga", "Ga", "Ga", "Ga", "Ga", "Ga", "Ga", "Ga", "Ga", "Ga", "Ga", "Ga", "Zr", "Zr", "Zr", "Zr", "Zr", "Zr", "Ga", "Ga", "Ga", "Ga", "Ga", "Ga", "Ga", "Ga", "Ga", "Ga", "Ga", "Ga", "Zr", "Zr", "Zr", "Zr", "Zr", "Zr", "Ga", "Ga", "Ga", "Ga", "Ga", "Ga", "Ga", "Ga", "Ga", "Ga", "Ga", "Ga"], "cartesian_positions_angstrom": [[0.043, 7.769, -15.633], [4.281, 7.771, -15.633], [4.372, 11.802, -15.522], [8.593, 11.804, -15.523], [0.06, 3.764, -15.527], [4.264, 3.765, -15.526], [2.159, 1.522, -15.385], [6.484, 9.843, -15.421], [6.487, 5.717, -15.303], [2.164, 5.916, -15.276], [6.484, 1.671, -15.178], [2.161, 9.668, -15.195], [6.487, 7.866, -13.909], [2.162, 11.621, -13.512], [6.485, 11.63, -13.406], [6.488, 3.803, -13.411], [2.159, 4.035, -13.194], [4.077, 1.714, -13.172], [0.234, 1.71, -13.172], [4.359, 9.685, -12.961], [8.61, 9.687, -12.959], [8.42, 5.911, -12.88], [4.553, 5.906, -12.878], [2.16, 7.757, -11.886], [6.478, 1.567, -11.535], [6.484, 7.581, -11.33], [2.155, 1.003, -11.139], [4.311, 4.746, -9.946], [0.015, 4.744, -9.947], [4.343, 10.611, -9.88], [8.632, 10.609, -9.879], [2.165, 9.124, -9.603], [2.166, 3.21, -9.587], [6.488, 3.303, -9.503], [6.487, 9.327, -9.226], [4.316, 12.201, -7.628], [0.008, 12.202, -7.627], [0.04, 6.064, -7.608], [4.286, 6.066, -7.606], [6.486, 1.526, -7.562], [2.162, 1.532, -7.53], [2.162, 7.601, -7.502], [6.487, 7.511, -7.413], [0.0, 10.701, -5.405], [0.0, 4.586, -5.405], [4.324, 10.701, -5.405], [4.324, 4.586, -5.405], [2.162, 3.057, -5.405], [2.162, 9.172, -5.405], [6.486, 3.057, -5.405], [6.486, 9.172, -5.405], [2.162, 1.529, -3.243], [2.162, 7.643, -3.243], [6.486, 1.529, -3.243], [6.486, 7.643, -3.243], [4.324, 6.115, -3.243], [4.324, 0.0, -3.243], [0.0, 6.115, -3.243], [0.0, 0.0, -3.243], [4.324, 4.586, -1.081], [4.324, 10.701, -1.081], [0.0, 4.586, -1.081], [0.0, 10.701, -1.081], [6.486, 9.172, -1.081], [6.486, 3.057, -1.081], [2.162, 9.172, -1.081], [2.162, 3.057, -1.081], [6.486, 7.643, 1.081], [6.486, 1.529, 1.081], [2.162, 7.643, 1.081], [2.162, 1.529, 1.081], [0.0, 0.0, 1.081], [0.0, 6.115, 1.081], [4.324, 0.0, 1.081], [4.324, 6.115, 1.081], [0.0, 10.701, 3.243], [0.0, 4.586, 3.243], [4.324, 10.701, 3.243], [4.324, 4.586, 3.243], [2.162, 3.057, 3.243], [2.162, 9.172, 3.243], [6.486, 3.057, 3.243], [6.486, 9.172, 3.243], [2.162, 1.529, 5.405], [2.162, 7.643, 5.405], [6.486, 1.529, 5.405], [6.486, 7.643, 5.405], [4.324, 6.115, 5.405], [4.324, 0.0, 5.405], [0.0, 6.115, 5.405], [0.0, 0.0, 5.405], [0.002, 4.493, 7.485], [4.329, 4.494, 7.487], [8.642, 10.709, 7.535], [4.333, 10.713, 7.537], [2.166, 9.166, 7.595], [6.487, 9.152, 7.598], [2.167, 2.982, 7.61], [6.49, 2.976, 7.63], [8.644, 6.248, 9.41], [4.341, 6.238, 9.423], [8.619, 0.143, 9.554], [4.366, 0.144, 9.561], [2.168, 7.664, 9.839], [6.49, 7.669, 9.839], [2.167, 1.5, 10.045], [6.493, 1.564, 10.158], [0.014, 4.474, 11.327], [4.319, 4.46, 11.341], [8.646, 10.359, 11.398], [4.328, 10.356, 11.399], [2.184, 5.837, 12.721], [2.154, 3.027, 12.685], [2.165, 8.623, 12.819], [6.503, 8.581, 12.839], [6.503, 3.458, 12.942], [2.172, 12.017, 13.049], [6.484, 12.033, 13.078], [8.424, 6.478, 13.325], [4.579, 6.491, 13.321], [4.358, 1.656, 13.621], [8.619, 1.646, 13.626], [4.342, 10.138, 14.018], [8.645, 10.15, 14.018], [4.3, 3.987, 15.058], [0.04, 3.982, 15.067], [6.496, 5.966, 15.499], [2.172, 5.99, 15.526], [4.336, 12.156, 15.514], [0.004, 12.157, 15.526], [4.324, 8.017, 15.454], [0.02, 8.018, 15.446], [6.492, 1.868, 15.698], [2.172, 1.856, 15.702], [2.17, 10.118, 15.758], [6.493, 10.116, 15.764], [6.497, 3.961, 17.484], [2.185, 3.963, 17.47], [6.503, 7.985, 17.526], [2.177, 8.0, 17.546], [6.5, 12.126, 17.656], [2.178, 12.121, 17.662], [4.335, 1.993, 17.599], [0.007, 2.002, 17.599], [4.339, 5.945, 17.506], [0.004, 5.941, 17.503], [4.331, 10.046, 17.648], [0.01, 10.043, 17.643], [6.497, 1.95, 19.478], [2.171, 1.961, 19.468], [6.498, 5.978, 19.415], [2.171, 5.97, 19.411], [6.498, 10.031, 19.485], [2.168, 10.034, 19.493], [4.338, 3.957, 19.806], [0.008, 3.963, 19.808], [4.333, 8.012, 19.811], [0.012, 8.011, 19.824], [4.334, 12.112, 19.84], [0.011, 12.113, 19.845], [4.334, 1.922, 21.65], [0.012, 1.905, 21.662], [4.334, 5.968, 21.612], [0.012, 6.008, 21.636], [4.334, 10.064, 21.667], [0.011, 10.058, 21.661], [6.52, 3.963, 21.986], [2.149, 3.963, 21.986], [6.47, 8.035, 22.013], [2.198, 8.033, 22.014], [6.493, 12.082, 22.028], [2.175, 12.085, 22.027], [6.491, 6.003, 23.88], [2.199, 6.003, 23.882], [6.53, 10.064, 23.96], [2.162, 10.065, 23.958], [6.525, 1.905, 23.881], [2.166, 1.905, 23.88], [4.336, 4.002, 23.811], [0.012, 3.935, 23.894], [4.334, 8.019, 23.966], [0.011, 8.078, 23.859], [4.335, 12.11, 23.904], [0.012, 12.078, 23.925]]}, "structure_relaxed_in_r2scan": {"lattice_angstrom": [[8.647, 0.0, 0.0], [0.0, 12.229, 0.0], [2.172, -3.829, 41.444]], "species": ["Zr", "Zr", "Zr", "Zr", "Zr", "Zr", "Ga", "Ga", "Ga", "Ga", "Ga", "Ga", "Ga", "Ga", "Ga", "Ga", "Te", "Zr", "Zr", "Zr", "Zr", "Zr", "Zr", "Te", "Te", "Te", "Te", "Te", "Te", "Te", "Te", "Zn", "Zn", "Zn", "Zn", "Zn", "Zn", "Zn", "Zn", "Te", "Te", "Te", "Te", "Te", "Te", "Te", "Te", "Zn", "Zn", "Zn", "Zn", "Te", "Te", "Te", "Te", "Zn", "Zn", "Zn", "Zn", "Te", "Te", "Te", "Te", "Zn", "Zn", "Zn", "Zn", "Te", "Te", "Te", "Te", "Zn", "Zn", "Zn", "Zn", "Te", "Te", "Te", "Te", "Zn", "Zn", "Zn", "Zn", "Te", "Te", "Te", "Te", "Zn", "Zn", "Zn", "Zn", "Te", "Te", "Te", "Te", "Zn", "Zn", "Zn", "Zn", "Zn", "Zn", "Zn", "Zn", "Te", "Te", "Te", "Te", "Te", "Te", "Te", "Te", "Zn", "Zr", "Zr", "Zr", "Zr", "Zr", "Zr", "Ga", "Ga", "Ga", "Ga", "Ga", "Ga", "Ga", "Ga", "Zr", "Zr", "Ga", "Ga", "Ga", "Ga", "Zr", "Zr", "Zr", "Zr", "Ga", "Ga", "Ga", "Ga", "Ga", "Ga", "Ga", "Ga", "Ga", "Ga", "Ga", "Ga", "Zr", "Zr", "Zr", "Zr", "Zr", "Zr", "Ga", "Ga", "Ga", "Ga", "Ga", "Ga", "Ga", "Ga", "Ga", "Ga", "Ga", "Ga", "Zr", "Zr", "Zr", "Zr", "Zr", "Zr", "Ga", "Ga", "Ga", "Ga", "Ga", "Ga", "Ga", "Ga", "Ga", "Ga", "Ga", "Ga"], "cartesian_positions_angstrom": [[0.078, 7.79, -15.666], [4.249, 7.79, -15.67], [4.368, 11.834, -15.542], [8.607, 11.834, -15.54], [0.039, 3.764, -15.538], [4.289, 3.761, -15.54], [2.162, 1.582, -15.417], [6.488, 9.879, -15.425], [6.487, 5.714, -15.313], [2.165, 5.911, -15.296], [6.487, 1.685, -15.196], [2.164, 9.687, -15.195], [6.485, 7.881, -13.962], [2.164, 11.681, -13.572], [6.486, 11.692, -13.42], [6.486, 3.804, -13.389], [2.162, 4.026, -13.205], [4.113, 1.714, -13.175], [0.212, 1.716, -13.172], [4.457, 9.732, -13.025], [8.515, 9.731, -13.024], [8.4, 5.908, -12.949], [4.571, 5.908, -12.948], [2.161, 7.847, -11.978], [6.485, 1.571, -11.494], [6.485, 7.583, -11.376], [2.163, 0.922, -11.169], [4.297, 4.731, -9.925], [0.027, 4.731, -9.924], [4.347, 10.601, -9.842], [8.624, 10.602, -9.842], [2.162, 9.098, -9.638], [2.162, 3.196, -9.61], [6.486, 3.339, -9.472], [6.486, 9.313, -9.223], [4.319, 12.195, -7.655], [0.005, 12.196, -7.655], [0.046, 6.065, -7.616], [4.278, 6.066, -7.616], [6.486, 1.526, -7.548], [2.162, 1.526, -7.544], [2.162, 7.602, -7.501], [6.486, 7.501, -7.404], [0.0, 10.701, -5.405], [0.0, 4.586, -5.405], [4.324, 10.701, -5.405], [4.324, 4.586, -5.405], [2.162, 3.057, -5.405], [2.162, 9.172, -5.405], [6.486, 3.057, -5.405], [6.486, 9.172, -5.405], [2.162, 1.529, -3.243], [2.162, 7.643, -3.243], [6.486, 1.529, -3.243], [6.486, 7.643, -3.243], [4.324, 6.115, -3.243], [4.324, 0.0, -3.243], [0.0, 6.115, -3.243], [0.0, 0.0, -3.243], [4.324, 4.586, -1.081], [4.324, 10.701, -1.081], [0.0, 4.586, -1.081], [0.0, 10.701, -1.081], [6.486, 9.172, -1.081], [6.486, 3.057, -1.081], [2.162, 9.172, -1.081], [2.162, 3.057, -1.081], [6.486, 7.643, 1.081], [6.486, 1.529, 1.081], [2.162, 7.643, 1.081], [2.162, 1.529, 1.081], [0.0, 0.0, 1.081], [0.0, 6.115, 1.081], [4.324, 0.0, 1.081], [4.324, 6.115, 1.081], [0.0, 10.701, 3.243], [0.0, 4.586, 3.243], [4.324, 10.701, 3.243], [4.324, 4.586, 3.243], [2.162, 3.057, 3.243], [2.162, 9.172, 3.243], [6.486, 3.057, 3.243], [6.486, 9.172, 3.243], [2.162, 1.529, 5.405], [2.162, 7.643, 5.405], [6.486, 1.529, 5.405], [6.486, 7.643, 5.405], [4.324, 6.115, 5.405], [4.324, 0.0, 5.405], [0.0, 6.115, 5.405], [0.0, 0.0, 5.405], [-0.001, 4.518, 7.465], [4.33, 4.518, 7.47], [8.65, 10.68, 7.51], [4.327, 10.685, 7.509], [2.168, 9.157, 7.614], [6.486, 9.15, 7.62], [2.165, 3.007, 7.63], [6.488, 2.987, 7.641], [8.649, 6.252, 9.412], [4.336, 6.226, 9.44], [8.623, 0.158, 9.493], [4.355, 0.163, 9.495], [2.173, 7.66, 9.827], [6.488, 7.66, 9.833], [2.163, 1.552, 9.953], [6.492, 1.582, 9.967], [0.002, 4.497, 11.352], [4.346, 4.466, 11.387], [8.653, 10.447, 11.436], [4.337, 10.45, 11.43], [2.181, 5.761, 12.799], [2.143, 3.027, 12.732], [2.169, 8.597, 12.82], [6.503, 8.53, 12.844], [6.532, 3.647, 13.118], [2.187, 12.079, 13.147], [6.478, 12.032, 13.21], [8.46, 6.508, 13.351], [4.54, 6.526, 13.35], [4.385, 1.684, 13.65], [8.597, 1.663, 13.658], [4.345, 10.066, 14.046], [8.646, 10.08, 14.052], [4.301, 3.974, 15.133], [0.046, 3.962, 15.146], [6.496, 5.992, 15.533], [2.177, 6.016, 15.589], [4.328, 12.137, 15.506], [0.013, 12.137, 15.526], [4.329, 8.0, 15.523], [0.017, 8.0, 15.508], [6.492, 1.878, 15.731], [2.173, 1.854, 15.728], [2.174, 10.068, 15.825], [6.493, 10.08, 15.826], [6.484, 3.958, 17.542], [2.188, 3.953, 17.52], [6.5, 7.975, 17.583], [2.169, 7.995, 17.622], [6.506, 12.137, 17.68], [2.166, 12.13, 17.683], [4.338, 1.98, 17.643], [0.008, 1.994, 17.64], [4.342, 5.929, 17.574], [0.005, 5.92, 17.563], [4.331, 10.062, 17.71], [0.014, 10.054, 17.705], [6.497, 1.942, 19.528], [2.173, 1.948, 19.521], [6.502, 5.979, 19.463], [2.168, 5.967, 19.464], [6.496, 10.038, 19.517], [2.174, 10.048, 19.528], [4.339, 3.955, 19.832], [0.008, 3.957, 19.835], [4.332, 8.012, 19.863], [0.015, 8.012, 19.862], [4.334, 12.112, 19.89], [0.011, 12.111, 19.884], [4.334, 1.926, 21.68], [0.014, 1.896, 21.694], [4.336, 5.973, 21.636], [0.012, 6.004, 21.658], [4.333, 10.067, 21.704], [0.012, 10.072, 21.685], [6.534, 3.966, 22.034], [2.139, 3.962, 22.03], [6.476, 8.04, 22.048], [2.192, 8.039, 22.054], [6.491, 12.09, 22.069], [2.178, 12.088, 22.073], [6.453, 6.023, 23.918], [2.216, 6.018, 23.92], [6.553, 10.075, 23.974], [2.118, 10.075, 23.979], [6.472, 1.896, 23.926], [2.2, 1.9, 23.926], [4.334, 3.979, 23.824], [0.015, 3.94, 23.952], [4.334, 8.05, 23.985], [0.011, 8.059, 23.904], [4.334, 12.114, 23.961], [0.012, 12.124, 23.953]]}}, {"contact_face": "(130)", "contact_strains_percent": [-1.2, -1.7], "area_angstrom2": 105.8, "formula": "Ga50Te56Zn53Zr30", "electron_barrier_eV": 1.03, "hole_barrier_eV": 0.93, "interface_energy_J_per_m2": 0.95, "rough_electron_barriers_at_the_semiconductors_upper_and_lower_faces_from_the_field_in_its_middle_eV": [1.18, 0.89], "k_mesh": [4, 2, 1], "largest_force_eV_per_angstrom": 0.112, "relaxation_settled": true, "thickest_mixed_layer_angstrom": 0.3, "contact_atoms": 80, "contact_atoms_over_3.6_angstrom_from_the_semiconductors": 48, "structure_from_the_learned_potential": {"lattice_angstrom": [[8.647, 0.0, 0.0], [0.0, 12.229, 0.0], [0.557, -5.315, 43.279]], "species": ["Zr", "Ga", "Zr", "Ga", "Ga", "Zr", "Zr", "Zr", "Zr", "Ga", "Ga", "Ga", "Ga", "Ga", "Ga", "Ga", "Ga", "Ga", "Zr", "Zr", "Zr", "Zr", "Ga", "Zn", "Zr", "Zn", "Zr", "Te", "Te", "Te", "Te", "Te", "Te", "Te", "Te", "Zn", "Zn", "Zn", "Zn", "Zn", "Zn", "Zn", "Te", "Zn", "Te", "Te", "Te", "Te", "Te", "Te", "Te", "Zn", "Zn", "Zn", "Zn", "Te", "Te", "Te", "Te", "Zn", "Zn", "Zn", "Zn", "Te", "Te", "Te", "Te", "Zn", "Zn", "Zn", "Zn", "Te", "Te", "Te", "Te", "Zn", "Zn", "Zn", "Zn", "Te", "Te", "Te", "Te", "Zn", "Zn", "Zn", "Zn", "Te", "Te", "Te", "Te", "Zn", "Zn", "Zn", "Zn", "Te", "Te", "Te", "Te", "Zn", "Zn", "Zn", "Zn", "Te", "Zn", "Zn", "Te", "Zn", "Zn", "Te", "Te", "Te", "Zn", "Te", "Zn", "Zn", "Zn", "Te", "Te", "Zn", "Zn", "Zn", "Te", "Zn", "Te", "Te", "Te", "Te", "Te", "Te", "Te", "Zn", "Zn", "Zn", "Ga", "Ga", "Ga", "Ga", "Zr", "Zr", "Zr", "Zr", "Zr", "Zr", "Ga", "Ga", "Ga", "Ga", "Ga", "Ga", "Ga", "Ga", "Ga", "Zr", "Zr", "Zr", "Ga", "Ga", "Ga", "Zr", "Zr", "Zr", "Ga", "Ga", "Ga", "Ga", "Ga", "Ga", "Ga", "Ga", "Ga", "Zr", "Zr", "Zr", "Ga", "Ga", "Ga", "Zr", "Zr", "Zr", "Ga", "Ga", "Ga", "Ga", "Ga", "Ga", "Ga", "Ga", "Ga"], "cartesian_positions_angstrom": [[3.248, 1.374, -18.348], [5.968, 5.461, -18.245], [3.253, 5.525, -18.33], [5.945, 9.581, -18.142], [5.989, 1.386, -18.152], [3.229, 9.548, -18.276], [0.055, 5.453, -18.106], [0.03, 9.566, -18.064], [0.07, 1.402, -17.962], [7.093, 7.509, -17.034], [1.684, 7.507, -16.952], [7.18, 3.465, -16.841], [1.798, 3.46, -16.892], [7.227, 11.562, -16.732], [1.746, 11.569, -16.762], [4.429, 3.426, -16.72], [4.461, 11.615, -16.677], [4.184, 7.546, -16.161], [5.999, 5.547, -15.475], [6.1, 9.413, -15.28], [5.962, 1.462, -15.266], [2.413, 5.528, -15.148], [0.119, 0.445, -14.996], [8.624, 7.564, -15.143], [2.774, 1.482, -15.046], [0.207, 2.885, -15.039], [2.34, 9.385, -14.971], [4.292, 11.249, -13.827], [8.428, 5.156, -13.81], [4.334, 3.9, -13.72], [8.495, 10.359, -13.664], [2.269, 7.81, -12.183], [6.314, 7.849, -12.124], [6.601, 1.54, -12.024], [2.095, 1.484, -11.964], [4.319, 6.164, -11.797], [8.632, 12.154, -11.622], [8.6, 6.57, -11.591], [4.375, 0.258, -11.452], [6.532, 3.111, -9.832], [2.127, 3.107, -9.817], [2.209, 9.143, -9.774], [4.324, 4.579, -9.728], [6.431, 9.14, -9.764], [0.005, 4.706, -9.731], [8.645, 10.576, -9.587], [4.323, 10.7, -9.601], [6.499, 1.574, -7.637], [2.143, 1.576, -7.625], [2.179, 7.634, -7.598], [6.472, 7.632, -7.59], [4.327, 6.099, -7.54], [8.648, 12.248, -7.52], [0.002, 6.133, -7.51], [4.32, 0.063, -7.492], [0.0, 10.701, -5.405], [0.0, 4.586, -5.405], [4.324, 10.701, -5.405], [4.324, 4.586, -5.405], [2.162, 3.057, -5.405], [2.162, 9.172, -5.405], [6.486, 3.057, -5.405], [6.486, 9.172, -5.405], [2.162, 1.529, -3.243], [2.162, 7.643, -3.243], [6.486, 1.529, -3.243], [6.486, 7.643, -3.243], [4.324, 6.115, -3.243], [4.324, 0.0, -3.243], [0.0, 6.115, -3.243], [0.0, 0.0, -3.243], [4.324, 4.586, -1.081], [4.324, 10.701, -1.081], [0.0, 4.586, -1.081], [0.0, 10.701, -1.081], [6.486, 9.172, -1.081], [6.486, 3.057, -1.081], [2.162, 9.172, -1.081], [2.162, 3.057, -1.081], [6.486, 7.643, 1.081], [6.486, 1.529, 1.081], [2.162, 7.643, 1.081], [2.162, 1.529, 1.081], [0.0, 0.0, 1.081], [0.0, 6.115, 1.081], [4.324, 0.0, 1.081], [4.324, 6.115, 1.081], [0.0, 10.701, 3.243], [0.0, 4.586, 3.243], [4.324, 10.701, 3.243], [4.324, 4.586, 3.243], [2.162, 3.057, 3.243], [2.162, 9.172, 3.243], [6.486, 3.057, 3.243], [6.486, 9.172, 3.243], [2.162, 1.529, 5.405], [2.162, 7.643, 5.405], [6.486, 1.529, 5.405], [6.486, 7.643, 5.405], [4.324, 6.115, 5.405], [4.324, 0.0, 5.405], [0.0, 6.115, 5.405], [0.0, 0.0, 5.405], [4.324, 4.536, 7.519], [2.162, 9.209, 7.523], [6.496, 9.178, 7.542], [4.337, 10.725, 7.582], [6.509, 3.036, 7.573], [2.147, 3.031, 7.58], [0.006, 4.588, 7.588], [8.644, 10.727, 7.596], [2.172, 7.641, 9.635], [4.281, 6.064, 9.645], [6.478, 7.558, 9.654], [4.336, 0.063, 9.723], [0.05, 6.085, 9.786], [0.005, 0.019, 9.779], [6.515, 1.566, 9.79], [2.151, 1.54, 9.797], [6.405, 9.477, 11.353], [2.233, 9.23, 11.697], [6.47, 3.298, 11.79], [4.285, 4.711, 11.854], [2.217, 3.152, 11.884], [4.31, 10.848, 11.943], [8.64, 10.632, 11.958], [0.073, 4.7, 12.051], [2.568, 7.735, 13.906], [6.261, 2.234, 14.326], [5.976, 6.266, 14.399], [2.506, 2.27, 14.5], [0.152, 6.024, 14.622], [0.169, 10.541, 14.7], [2.901, 10.497, 14.926], [5.742, 10.419, 14.996], [7.341, 8.446, 15.734], [7.35, 0.126, 15.835], [7.408, 4.196, 15.986], [4.567, 0.482, 16.057], [4.635, 4.108, 16.094], [4.566, 8.153, 16.078], [1.332, 8.356, 16.41], [1.405, 0.215, 16.432], [1.444, 4.145, 16.485], [2.909, 6.237, 17.521], [2.918, 10.356, 17.578], [8.596, 6.283, 17.587], [8.504, 2.191, 17.6], [8.552, 10.375, 17.69], [5.516, 10.375, 17.77], [5.523, 6.232, 17.859], [2.869, 2.194, 17.823], [5.531, 2.233, 17.927], [7.142, 8.287, 18.875], [7.164, 4.27, 18.944], [7.142, 0.172, 18.943], [1.215, 8.31, 19.188], [1.217, 0.189, 19.194], [1.232, 4.263, 19.213], [3.944, 8.322, 19.335], [3.958, 0.109, 19.368], [3.959, 4.274, 19.402], [5.588, 6.296, 20.531], [5.604, 10.325, 20.482], [5.571, 2.209, 20.569], [2.549, 6.293, 20.671], [2.528, 10.341, 20.667], [2.564, 2.204, 20.677], [8.228, 6.299, 20.715], [8.241, 10.326, 20.683], [8.235, 2.213, 20.692], [1.157, 8.303, 22.004], [1.153, 0.153, 21.981], [1.149, 4.264, 21.996], [3.889, 8.332, 22.131], [3.888, 0.183, 22.15], [3.884, 4.241, 22.181], [6.604, 8.319, 22.282], [6.612, 0.128, 22.256], [6.614, 4.268, 22.306], [8.177, 6.307, 23.547], [8.188, 10.321, 23.519], [8.214, 2.198, 23.456], [5.196, 6.278, 23.605], [5.194, 10.347, 23.615], [5.245, 2.216, 23.628], [2.189, 6.28, 23.772], [2.23, 10.345, 23.713], [2.233, 2.214, 23.676]]}, "structure_relaxed_in_r2scan": {"lattice_angstrom": [[8.647, 0.0, 0.0], [0.0, 12.229, 0.0], [0.566, -5.303, 43.323]], "species": ["Zr", "Ga", "Zr", "Ga", "Ga", "Zr", "Zr", "Zr", "Zr", "Ga", "Ga", "Ga", "Ga", "Ga", "Ga", "Ga", "Ga", "Ga", "Zr", "Zr", "Zr", "Zr", "Ga", "Zn", "Zr", "Zn", "Zr", "Te", "Te", "Te", "Te", "Te", "Te", "Te", "Te", "Zn", "Zn", "Zn", "Zn", "Zn", "Zn", "Zn", "Te", "Zn", "Te", "Te", "Te", "Te", "Te", "Te", "Te", "Zn", "Zn", "Zn", "Zn", "Te", "Te", "Te", "Te", "Zn", "Zn", "Zn", "Zn", "Te", "Te", "Te", "Te", "Zn", "Zn", "Zn", "Zn", "Te", "Te", "Te", "Te", "Zn", "Zn", "Zn", "Zn", "Te", "Te", "Te", "Te", "Zn", "Zn", "Zn", "Zn", "Te", "Te", "Te", "Te", "Zn", "Zn", "Zn", "Zn", "Te", "Te", "Te", "Te", "Zn", "Zn", "Zn", "Zn", "Te", "Zn", "Zn", "Te", "Zn", "Zn", "Te", "Te", "Te", "Zn", "Te", "Zn", "Zn", "Zn", "Te", "Te", "Zn", "Zn", "Zn", "Te", "Zn", "Te", "Te", "Te", "Te", "Te", "Te", "Te", "Zn", "Zn", "Zn", "Ga", "Ga", "Ga", "Ga", "Zr", "Zr", "Zr", "Zr", "Zr", "Zr", "Ga", "Ga", "Ga", "Ga", "Ga", "Ga", "Ga", "Ga", "Ga", "Zr", "Zr", "Zr", "Ga", "Ga", "Ga", "Zr", "Zr", "Zr", "Ga", "Ga", "Ga", "Ga", "Ga", "Ga", "Ga", "Ga", "Ga", "Zr", "Zr", "Zr", "Ga", "Ga", "Ga", "Zr", "Zr", "Zr", "Ga", "Ga", "Ga", "Ga", "Ga", "Ga", "Ga", "Ga", "Ga"], "cartesian_positions_angstrom": [[3.272, 1.361, -18.346], [5.968, 5.424, -18.298], [3.273, 5.456, -18.358], [5.952, 9.562, -18.212], [6.012, 1.366, -18.215], [3.248, 9.553, -18.298], [0.057, 5.478, -18.132], [0.037, 9.502, -18.09], [0.085, 1.374, -18.052], [6.972, 7.481, -17.032], [1.79, 7.487, -17.009], [7.212, 3.431, -16.896], [1.782, 3.436, -16.921], [7.285, 11.544, -16.803], [1.745, 11.56, -16.808], [4.434, 3.394, -16.756], [4.482, 11.592, -16.728], [4.213, 7.542, -16.036], [6.0, 5.437, -15.498], [6.134, 9.533, -15.33], [5.944, 1.421, -15.299], [2.394, 5.508, -15.161], [0.12, 0.482, -15.035], [8.646, 7.544, -15.278], [2.78, 1.469, -15.041], [0.197, 2.898, -15.058], [2.27, 9.424, -15.009], [4.269, 11.274, -13.835], [8.431, 5.185, -13.833], [4.299, 3.88, -13.742], [8.5, 10.452, -13.638], [2.24, 7.82, -12.143], [6.314, 7.853, -12.102], [6.583, 1.555, -11.986], [2.084, 1.496, -11.928], [4.299, 6.194, -11.77], [8.618, 12.177, -11.606], [8.587, 6.568, -11.585], [4.367, 0.27, -11.434], [6.527, 3.112, -9.834], [2.116, 3.116, -9.818], [2.207, 9.15, -9.783], [4.318, 4.583, -9.719], [6.426, 9.14, -9.771], [-0.004, 4.707, -9.717], [8.64, 10.587, -9.573], [4.321, 10.702, -9.578], [6.498, 1.578, -7.62], [2.138, 1.578, -7.613], [2.177, 7.638, -7.586], [6.472, 7.634, -7.575], [4.325, 6.108, -7.546], [8.643, 12.254, -7.525], [0.001, 6.142, -7.515], [4.318, 0.074, -7.495], [0.0, 10.701, -5.405], [0.0, 4.586, -5.405], [4.324, 10.701, -5.405], [4.324, 4.586, -5.405], [2.162, 3.057, -5.405], [2.162, 9.172, -5.405], [6.486, 3.057, -5.405], [6.486, 9.172, -5.405], [2.162, 1.529, -3.243], [2.162, 7.643, -3.243], [6.486, 1.529, -3.243], [6.486, 7.643, -3.243], [4.324, 6.115, -3.243], [4.324, 0.0, -3.243], [0.0, 6.115, -3.243], [0.0, 0.0, -3.243], [4.324, 4.586, -1.081], [4.324, 10.701, -1.081], [0.0, 4.586, -1.081], [0.0, 10.701, -1.081], [6.486, 9.172, -1.081], [6.486, 3.057, -1.081], [2.162, 9.172, -1.081], [2.162, 3.057, -1.081], [6.486, 7.643, 1.081], [6.486, 1.529, 1.081], [2.162, 7.643, 1.081], [2.162, 1.529, 1.081], [0.0, 0.0, 1.081], [0.0, 6.115, 1.081], [4.324, 0.0, 1.081], [4.324, 6.115, 1.081], [0.0, 10.701, 3.243], [0.0, 4.586, 3.243], [4.324, 10.701, 3.243], [4.324, 4.586, 3.243], [2.162, 3.057, 3.243], [2.162, 9.172, 3.243], [6.486, 3.057, 3.243], [6.486, 9.172, 3.243], [2.162, 1.529, 5.405], [2.162, 7.643, 5.405], [6.486, 1.529, 5.405], [6.486, 7.643, 5.405], [4.324, 6.115, 5.405], [4.324, 0.0, 5.405], [0.0, 6.115, 5.405], [0.0, 0.0, 5.405], [4.324, 4.548, 7.513], [2.159, 9.224, 7.526], [6.493, 9.188, 7.549], [4.336, 10.733, 7.568], [6.51, 3.052, 7.58], [2.142, 3.052, 7.584], [0.003, 4.603, 7.584], [8.641, 10.736, 7.592], [2.175, 7.66, 9.63], [4.279, 6.078, 9.647], [6.473, 7.584, 9.659], [4.33, 0.074, 9.717], [0.05, 6.109, 9.788], [0.0, 0.04, 9.781], [6.512, 1.586, 9.786], [2.146, 1.558, 9.78], [6.392, 9.515, 11.357], [2.22, 9.303, 11.658], [6.494, 3.33, 11.796], [4.292, 4.72, 11.834], [2.215, 3.161, 11.887], [4.298, 10.906, 11.936], [8.629, 10.676, 11.951], [0.086, 4.732, 12.028], [2.574, 7.826, 13.875], [6.302, 2.242, 14.35], [5.981, 6.28, 14.418], [2.51, 2.288, 14.502], [0.122, 5.999, 14.624], [0.136, 10.515, 14.702], [2.881, 10.465, 14.932], [5.768, 10.385, 15.021], [7.329, 8.416, 15.798], [7.35, 0.115, 15.874], [7.398, 4.198, 16.028], [4.568, 0.445, 15.981], [4.648, 4.149, 16.103], [4.557, 8.132, 16.07], [1.326, 8.323, 16.411], [1.41, 0.173, 16.423], [1.435, 4.155, 16.514], [2.916, 6.24, 17.528], [2.922, 10.323, 17.591], [8.582, 6.268, 17.658], [8.528, 2.172, 17.63], [8.57, 10.358, 17.699], [5.498, 10.37, 17.76], [5.501, 6.242, 17.916], [2.863, 2.18, 17.8], [5.513, 2.202, 17.904], [7.136, 8.307, 18.936], [7.147, 4.231, 18.943], [7.14, 0.155, 18.943], [1.226, 8.298, 19.206], [1.224, 0.149, 19.209], [1.226, 4.239, 19.242], [3.942, 8.305, 19.336], [3.942, 0.11, 19.332], [3.94, 4.251, 19.391], [5.568, 6.276, 20.557], [5.577, 10.335, 20.512], [5.554, 2.19, 20.561], [2.532, 6.277, 20.683], [2.546, 10.328, 20.685], [2.561, 2.188, 20.675], [8.204, 6.272, 20.733], [8.223, 10.335, 20.709], [8.217, 2.197, 20.719], [1.137, 8.304, 22.027], [1.154, 0.141, 21.986], [1.146, 4.231, 22.007], [3.882, 8.29, 22.14], [3.889, 0.157, 22.146], [3.877, 4.228, 22.189], [6.613, 8.305, 22.277], [6.623, 0.143, 22.262], [6.609, 4.242, 22.305], [8.197, 6.269, 23.531], [8.2, 10.338, 23.502], [8.219, 2.186, 23.446], [5.206, 6.268, 23.602], [5.21, 10.334, 23.588], [5.216, 2.204, 23.635], [2.219, 6.266, 23.756], [2.247, 10.333, 23.711], [2.262, 2.192, 23.679]]}}], "notes_on_the_results": {"notes": ["in cell 1 the two interfaces together are rich in the semiconductor's anions, as the search could choose among a face's endings and add atoms; a real contact with fewer to draw on could have another barrier", "the search could add or remove atoms at the chemical potentials given, as if from a reservoir, and the interface energy includes what that gained; had the two crystals been their only source, with pure elements left over, the same cells would give 1.52 J/m², or less if those elements reacted in turn", "the calculated gap is 0.2 to 0.4 eV narrower than the measured one"]}, "run_times": ["structure search with the learned potential PET-MAD, 2 runs (184 to 189 atoms): 958 to 1,310 s each on 16 vCPUs (AMD EPYC).", "r²SCAN relaxation in our DFT code, 2 runs (184 to 189 atoms): 260 to 538 s each on 60 vCPUs (AMD EPYC, Intel Xeon).", "r²SCAN single point in our DFT code (184 atoms): 715 s on 60 vCPUs (Intel Xeon).", "r²SCAN single point in our DFT code (189 atoms): 184 s on 60 vCPUs (AMD EPYC)."]}